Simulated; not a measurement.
{"formula": "CuAlTeO6", "space_group": "P4_2nm", "property": "magnetic ordering temperature, exchange couplings and magnons", "method": {"name": "r²SCAN linear response, with a classical Monte Carlo", "program": "The DFT code and UppASD 6.0.2", "known_error": "On insulators it came within a fifth of the measured ordering temperature for 10 of 16 in our first test, but within a quarter for only 3 of 11 in a second, where it gave 0.5 to 5 times the measured one."}, "notes": ["These values belong to the calculated collinear order, which may well not be the real one, and another order would have others.", "The spins are turned slightly, with all the electrons free to relax, and the energy is mapped on E = −Σ J e·e over pairs of unit vectors, so a positive J favours parallel spins.", "The response is on a k-mesh of 72 points, with 372 empty bands and a smearing of 0.05 eV.", "The model leaves out anisotropy, which can hold a collinear order against a small gain.", "The Curie–Weiss temperature is much rougher than an ordering temperature, and can have the wrong sign where couplings compete.", "A coupling's neighbours are the number of such pairs that an atom of its first site has, on average.", "With the same couplings, quantum spins S would have mean-field and Curie–Weiss temperatures (S + 1)/S times as large as these classical ones.", "On Cu, r²SCAN's magnons are probably too high, as Sr₂CuO₂Cl₂'s are by over half.", "An element's sites are numbered as they come in the structure.", "The values leave out spin–orbit coupling.", "The remaining notes are on the crystal's structure and ground state.", "r²SCAN can choose the wrong magnetic order, or give one to a crystal that really has none."], "caution": "Some of these results are doubtful; see the notes after them.", "values": {"neel_temperature_K": null, "mean_field_temperature_K": null, "curie_weiss_temperature_K": -112, "model_keeps_the_order": false, "magnon_bandwidth_meV": null, "mean_spins_with_what_they_induce_μB": {"Cu": 1.9}, "chief_couplings": [{"pair": "Cu–Cu", "distance_Å": 4.49, "neighbours": 4, "spins": "half opposed", "J_meV": -0.21}, {"pair": "Cu–Cu", "distance_Å": 5.45, "neighbours": 8, "spins": "half opposed", "J_meV": {"from": 1.6, "to": 2.2}}, {"pair": "Cu–Cu", "distance_Å": 6.35, "neighbours": 2, "spins": "opposed", "J_meV": -21.3}, {"pair": "Cu–Cu", "distance_Å": 6.35, "neighbours": 2, "spins": "opposed", "J_meV": -0.5}]}, "structure": {"cell": {"a": 4.494, "c": 8.86}, "sites": [["Cu", "2a", 0, 0, 0], ["Al", "2a", 0, 0, 0.33], ["Te", "2a", 0, 0, 0.6658], ["O", "4c", 0.1901, 0.1901, 0.4972], ["O", "4c", 0.1957, 0.1957, 0.1713], ["O", "4c", 0.1988, 0.1988, 0.8285]], "relaxed_in": "r²SCAN", "starting_structure": "a calculated one from the Alexandria database"}, "ground_state": {"method": "r²SCAN", "program": "dft", "energy_above_hull_meV_per_atom": 21, "magnetic_order": "antiferromagnetic"}, "notes_on_the_results": {"notes": ["In this calculation it is an insulator. The moments on O2 (0.12 μB) and O3 (0.13 μB) count as induced, and not as spins.", "All of one atom's couplings add up to: Cu +43.9 meV. In such a sum each counts as positive where it favours this order. The model fades them out between 7 and 14 Å, and each sum is of the faded ones, though the chief couplings are given whole. In the model, parallel spins lie 36 meV per spin above this order, with the structure held.", "Cooled in UppASD, the model ends in another collinear order, 0.32 meV per spin below this order. That gain is 1.4% of the cooled state's energy. In that state the Cu–Cu pairs at 5.45 Å that are opposed in this order have a mean cosine of 0.00, and the Cu–Cu pairs at 5.45 Å that are parallel in this order have a mean cosine of 0.00.", "In a classical Monte Carlo (UppASD) the cooled state orders at 37 K, against 170 K in mean field. Since that state isn't the collinear order that was calculated, neither of its temperatures is given as a value. Couplings from small turns may not hold so far from the calculated order, so they suggest only that turning some spins would lower it. In two directions or three the order has next to no stiffness against a slow twist, since its couplings are weak there, or cancel. The Monte Carlo's figure then rests on what little holds the order together, and on the shape of the sample that was simulated, so it isn't given as a value. Whether and where the real crystal orders would also depend on quantum fluctuations and on the anisotropy, which is left out.", "The remaining notes are on the crystal's structure and ground state.", "Without a U, the gap in r²SCAN of a compound with moments on an open d shell can be several times too narrow."]}, "run_times": {"this_property": ["r²SCAN single point (36 atoms, 54 k-points, spin-polarised, light settings): 18 s on 16 vCPUs (AMD EPYC).", "r²SCAN single point with exchange couplings (36 atoms, 72 k-points, spin-polarised): 17 min on 16 vCPUs (AMD EPYC).", "UppASD, classical Heisenberg Monte Carlo temperature scan with the model's ground state (4 spins and 284 couplings per cell, supercells of some thousands of spins): 32 s on 16 vCPUs (AMD EPYC).", "Together these used 4.7 vCPU-hours."]}}